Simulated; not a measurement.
{"formula": "Ba2Ga5Ge3", "space_group": "P-4m2", "property": "optical response and colour of a metal", "method": {"name": "r²SCAN", "program": "dft", "known_error": "In our tests on 21 metals, its reflectance near 633 nm missed the measured one by 4 percentage points in the median, but by 19 to 28 in copper, TiN and AuAl₂, and in an earlier test by 38 in VN."}, "notes": ["The spectrum is that of independent particles, without local fields or spin–orbit coupling. The free electrons' damping isn't calculated, but taken as 0.1 eV. The transitions between bands are smeared by 0.1 eV, and their lifetimes, which would smooth peaks and dips, are left out.", "A reflectance is a flat surface's at normal incidence, and the colour is that of its mirror reflection in daylight. They and ε are means over polarisations. The film is free-standing and has that mean ε, and the sunlight is AM1.5G. The sphere is far smaller than the wavelength, and a value for a range is a mean over photon energy.", "The lowest plasmon is taken as the first energy at which ε₁ rises through zero with an ε₂ under 2, or under 5 if that zero is sharp. The strongest peak of energy loss can lie far higher. Over 8 eV ε₁ often grazes zero, so the plasmon can be many eV wide, and another zero could have counted. Its energy hasn't been tested against measurement."], "values": {"unscreened_plasma_energy_of_free_electrons_eV": 4.79, "least_unscreened_plasma_energy_over_polarisations_eV": 1.06, "polarisation_of_plasmon_and_onset": "across c", "lowest_plasmon_eV": 12.31, "interband_onset_eV": null, "reflectance_percent": {"450 nm": 61, "550 nm": 60, "633 nm": 59, "650 nm": 59}, "permittivity_at_633_nm": {"ε1": 0.78, "ε2": 25}, "interband_ε2": {"0.5 eV": 48, "0.75 eV": 31, "1 eV": 37, "1.25 eV": 29, "1.5 eV": 27, "2 eV": 24, "3 eV": 19, "5 eV": 6.3}, "colour_CIELAB": {"L*": 82, "a*": -2, "b*": -1, "C*": 2}, "sunlight_absorbed_by_an_opaque_piece_percent": 37, "daylight_through_a_10_nm_film_percent": 16, "width_of_hyperbolic_range_eV": 0.02, "absorption_of_a_small_sphere_in_water_um2_per_um3": {"400 to 700 nm": 11, "700 to 1350 nm": 3.6}, "mean_interband_ε2_from_800_to_2500_nm": 33}, "structure": {"cell": {"a": 4.759, "c": 10.125}, "sites": [["Ba", "2g", 0, 0.5, 0.2486], ["Ga", "1a", 0, 0, 0], ["Ga", "1b", 0.5, 0.5, 0], ["Ga", "1c", 0.5, 0.5, 0.5], ["Ga", "2g", 0, 0.5, 0.8757], ["Ge", "1d", 0, 0, 0.5], ["Ge", "2g", 0, 0.5, 0.618]], "relaxed_in": "r²SCAN", "starting_structure": "a calculated one from the Alexandria database"}, "ground_state": {"method": "r²SCAN", "program": "dft", "energy_above_hull_meV_per_atom": 82, "magnetic_order": "none"}, "notes_on_the_results": {"notes": ["The free electrons' plasma energy is 4.79 eV (5.8 across c and 1.1 along c). The plasmon is given for light polarised across c, where the crystal conducts best. With the transitions between bands, the lowest plasmon lies at 12.31 eV, where that polarisation's ε₁ rises through zero and ε₂, with the free electrons' part, is 0.38.", "For light polarised across c, the ε₂ of the transitions between bands is already over 1 at 0.3 eV, the lowest energy that is looked at, so no onset is given. A clear window, in which it stays under 1 just above the plasmon, is looked for only where the plasmon lies under 5 eV.", "At 633 nm, by axis, ε is −6.3 + 24i across c and 15 + 26i along c. Depending on the polarisation, it reflects 62% across c and 53% along c, a contrast of 9 points.", "The absorption of a small sphere of it in water has no strong, clear peak between 0.5 and 5 eV, but rises to 77 μm² per μm³ by 5 eV. The sphere's plasmon needs ε₁ near −3.5 and a small ε₂.", "From 0.3 eV, the lowest energy that is looked at, to 2.59 eV, ε₁ is negative for one polarisation and positive for another. But to count as hyperbolic it has to be larger in size than ε₂ in both, and no such range is 0.05 eV wide. Within that stretch it comes nearest at 0.63 eV, where ε is −59 + 55i across c and 17 + 17i along c.", "The remaining notes are on the crystal's structure and ground state.", "Another structure of this formula, one from Alexandria in space group Ibam, lies 16 meV per atom below the crystal."]}, "run_times": {"this_property": ["r²SCAN single point with independent-particle optics (10 atoms, 294 k-points, 147-point k-mesh for the optics, 140 bands, k·p interpolation between the k-points): 2.4 min on 4 vCPUs (Intel Xeon)."]}}